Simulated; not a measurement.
{"formula": "LaIrPt", "space_group": "Imma", "property": "relaxed structure and formation energy", "method": {"name": "r²SCAN", "program": "our DFT code", "known_error": "On alloys and other crystals with few anions or none in our tests, it missed measured formation enthalpies by 0.05 eV per atom and volumes by 1.5% on average. Its competing phases and elements may have used any of our builds. Put on one zero, their energies agreed within 0.13 meV per atom in nine of ten, but about one magnetic run in fifty ended in another state."}, "notes": ["A learned potential took the relaxation's first steps, and DFT finished it. No distortion of lower symmetry was looked for, except any that an order of spins or orbitals brings, so the crystal may be unstable against one.", "The values with spin–orbit coupling rest on a further run, with no atom moved. All the others leave it out. In our tests on six compounds, our DFT code and VASP differed by 0.01 eV per atom on average in the coupling's effect on the formation energy.", "The hull is built from a list of measured and predicted phases of these elements, in the same method. Most of those were relaxed by a learned potential and then loosely by DFT, which in a few left the potential's cell as it was.", "In our tests the cohesive energies of 22 transition metals missed by 0.4 eV per atom on average, and a compound carries its elements' errors in proportion.", "The states at the Fermi level are averaged over about 0.1 eV.", "The formation energy is relative to double hcp La, fcc Ir and fcc Pt.", "Our list of phases has no other structure of this formula, so none was compared."], "structure": {"cell": {"a": 5.449, "b": 5.5, "c": 7.77}, "sites": [["La", "4e", 0, 0.25, 0.627], ["Ir", "4a", 0, 0, 0], ["Pt", "4c", 0.25, 0.25, 0.25]], "relaxed_in": "r²SCAN", "before_relaxation": {"source": "a calculated one from the Alexandria database", "space_group": "Imma", "cell": {"a": 5.479, "b": 5.522, "c": 7.807}, "sites": [["La", "4e", 0, 0.25, 0.6268], ["Ir", "4a", 0, 0, 0], ["Pt", "4c", 0.25, 0.25, 0.25]]}}, "values": {"formation_energy_eV_per_atom": -0.957, "energy_above_hull_meV_per_atom": 17, "cohesive_energy_eV_per_atom": 6.54, "band_gap_eV": 0.0, "states_at_fermi_level_per_eV_per_atom": 0.63, "unenhanced_sommerfeld_coefficient_mJ_per_K2_per_mol_of_atoms": 1.48, "density_g_per_cm3": 15.01, "volume_Å3_per_atom": 19.4, "magnetic_order": "none", "formation_energy_with_spin_orbit_eV_per_atom": -0.946, "band_gap_with_spin_orbit_eV": 0.0, "states_at_fermi_level_with_spin_orbit_per_eV_per_atom": 0.58, "dimensions_of_bonding": 3, "is_polar": false, "nearest_neighbours_Å": {"Pt–Pt": 2.72, "Ir–Pt": 2.74, "La–Ir": 3.21}, "neighbours": {"La": "6 Ir at 3.21 Å, 6 Pt (4 at 3.21 and 2 at 3.23 Å) and 4 La (2 at 3.33 and 2 at 3.38 Å)", "Ir": "4 Pt at 2.74 Å, 2 Ir at 2.75 Å and 6 La at 3.21 Å [icosahedron]", "Pt": "2 Pt at 2.72 Å, 4 Ir at 2.74 Å and 6 La (4 at 3.21 and 2 at 3.23 Å) [icosahedron]"}, "lowest_mixture_of_other_formulas": [{"formula": "LaIr2", "space_group": "Fd-3m", "share_of_atoms": 0.5, "formation_energy_eV_per_atom": -0.781, "structure_is_from": "the Materials Project"}, {"formula": "La7Pt16", "space_group": "I-42m", "share_of_atoms": 0.383, "formation_energy_eV_per_atom": -1.148, "structure_is_by_analogy": true}, {"formula": "La3Pt4", "space_group": "R-3", "share_of_atoms": 0.117, "formation_energy_eV_per_atom": -1.23, "structure_is_from": "the Materials Project"}], "energy_above_that_mixture_meV_per_atom": 17}, "notes_on_the_results": {"notes": ["The relaxed crystal is itself among the listed phases, one from Alexandria.", "No lower state came from starting with parallel or opposed spins."]}, "run_times": {"relaxation_and_ground_state": ["The learned potential PET-MAD, first guess at the structure, which DFT may not use (6 atoms): 8 s on 4 vCPUs (AMD EPYC).", "Our DFT code, r²SCAN single point, 10 runs: from 9 s (6 atoms, 300 k-points, light settings) to 38 s (12 atoms, 150 k-points, spin-polarised, light settings) on 4 vCPUs (AMD EPYC), summing to 3.2 min.", "Our DFT code, r²SCAN single point, 2 runs (12 atoms, 192 k-points, spin-polarised, light settings): 16 to 23 s each on 16 vCPUs (AMD EPYC).", "Our DFT code, r²SCAN relaxation (6 atoms, 7×7×7 k-mesh, 5 steps): 20 s on 4 vCPUs (AMD EPYC).", "Our DFT code, r²SCAN single point with band energies (6 atoms, 7×7×7 k-mesh, bands at 280 k-points): 10 s on 16 vCPUs (AMD EPYC).", "Our DFT code, r²SCAN single point with density of states (6 atoms, 6×6×6 k-mesh, 12×12×12 k-mesh for the density of states): 14 s on 4 vCPUs (AMD EPYC).", "Our DFT code, r²SCAN+SOC single point with density of states (6 atoms, 6×6×6 k-mesh, 12×12×12 k-mesh for the density of states): 25 s on 16 vCPUs (AMD EPYC).", "Together these used 35 vCPU-minutes."]}}